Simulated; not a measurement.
{"formula": "La6Ir3Pd", "space_group": "P2_1/m", "property": "Mössbauer parameters", "of": {"nucleus": "193Ir"}, "method": {"name": "r²SCAN", "program": "dft", "known_error": "These runs use's own PAW data, which differ from the ground state's."}, "notes": ["Spin–orbit coupling is left out, which can move the gradients at and beside Ir. In our tests it moved some heavy elements' by next to nothing, and Bi's in Bi₂Se₃ by over half.", "Where the asymmetry is near 1, the signs and Vzz's axis say little."], "values": {"sites": {"Ir1": {"isomer_shift_mm_per_s": 3.76, "quadrupole_splitting_mm_per_s": -1.51, "Vzz_1e21_V_per_m2": -8.68, "asymmetry": 0.92, "Vzz_axis": "at 81° to its shortest bond (to La)"}, "Ir2": {"isomer_shift_mm_per_s": 3.52, "quadrupole_splitting_mm_per_s": -1.7, "Vzz_1e21_V_per_m2": -10.8, "asymmetry": 0.35, "Vzz_axis": "along c"}, "Ir3": {"isomer_shift_mm_per_s": 3.37, "quadrupole_splitting_mm_per_s": -3.12, "Vzz_1e21_V_per_m2": -20.2, "asymmetry": 0.17, "Vzz_axis": "at 76° to its shortest bond (to La)"}}, "mean_isomer_shift_mm_per_s": 3.55}, "structure": {"cell": {"a": 12.132, "b": 4.241, "c": 12.199, "beta": 110.15}, "sites": [["La", "2e", 0.0495, 0.25, 0.3885], ["La", "2e", 0.2338, 0.25, 0.7732], ["La", "2e", 0.4057, 0.25, 0.5695], ["La", "2e", 0.4446, 0.25, 0.1035], ["La", "2e", 0.7395, 0.25, 0.7296], ["La", "2e", 0.903, 0.25, 0.054], ["Ir", "2e", 0.4213, 0.25, 0.3396], ["Ir", "2e", 0.6698, 0.25, 0.0564], ["Ir", "2e", 0.9958, 0.25, 0.7909], ["Pd", "2e", 0.8082, 0.25, 0.4395]], "relaxed_in": "r²SCAN", "starting_structure": "a calculated one from the Alexandria database"}, "ground_state": {"method": "r²SCAN", "program": "dft", "energy_above_hull_meV_per_atom": 3, "magnetic_order": "none"}, "notes_on_the_results": {"notes": ["The parameters are for atoms at rest. Velocities are for the γ ray of 73 keV. The splitting has the sign of eQVzz, for the ground level's tabulated quadrupole moment Q of +751 mb (Stone, IAEA, INDC(NDS)-0833, 2021). A site's number counts its element's sites in the structure's order.", "By Löwdin's projections in the DFT code, Ir1's d orbitals hold 8.12 electrons, and dxy + dx²−y² − (dxz + dyz)/2 − dz² is +0.01, with z along the axis of Vzz; Ir2's d orbitals hold 8.16 electrons, and dxy + dx²−y² − (dxz + dyz)/2 − dz² is −0.03, with z along the axis of Vzz; Ir3's d orbitals hold 8.11 electrons, and dxy + dx²−y² − (dxz + dyz)/2 − dz² is −0.01, with z along the axis of Vzz. These counts move charge from anions to cations, so they compare only between sites with like neighbours, and to about 0.03 electron. A positive imbalance makes Vzz more positive, but uneven p orbitals, which aren't counted, often outweigh it.", "The isomer shift is against Ir metal, from the density at the nucleus by a straight line that is fitted to the measured shifts of 7 sites. So few sites make the known error itself unsure, and five of them are complex ions, which we calculated in salts of our own choice."]}, "run_times": {"this_property": ["r²SCAN single point with electric field gradients (20 atoms, 360 k-points): 80 s on 16 vCPUs (Intel Xeon).", "r²SCAN single point with electric field gradients on a coarser k-mesh as a check (20 atoms, 144 k-points): 5.8 min on 4 vCPUs (Intel Xeon).", "r²SCAN single point (20 atoms, 144 k-points): 71 s on 16 vCPUs (Intel Xeon).", "Together these used 64 vCPU-minutes."]}}